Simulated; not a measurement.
{"formula": "Sc2MgAg3", "space_group": "P-3m1", "property": "relaxed structure and formation energy", "method": {"name": "r²SCAN", "program": "dft", "known_error": "On alloys and other crystals with few anions or none in our tests, it missed measured formation enthalpies by 0.05 eV per atom and volumes by 1.5% on average. Its competing phases and elements may have used any of our builds. Put on one zero, their energies agreed within 0.13 meV per atom in nine of ten, but about one magnetic run in fifty ended in another state."}, "notes": ["A learned potential took the relaxation's first steps, and DFT finished it. No distortion of lower symmetry was looked for, except any that an order of spins or orbitals brings, so the crystal may be unstable against one.", "The hull is built from a list of measured and predicted phases of these elements, in the same method. Most of those were relaxed by a learned potential and then loosely by DFT, which in a few left the potential's cell as it was.", "In our tests the cohesive energies of 22 transition metals missed by 0.4 eV per atom on average, and a compound carries its elements' errors in proportion.", "The states at the Fermi level are averaged over about 0.1 eV.", "A label such as Sc1 counts that element's sites, in the structure's order.", "The formation energy is relative to hcp Sc (ferromagnetic in r²SCAN, unlike the real metal; the moments lower that metal by about 40 meV per Sc atom), hcp Mg and fcc Ag."], "values": {"formation_energy_eV_per_atom": -0.26, "energy_above_hull_meV_per_atom": 4, "cohesive_energy_eV_per_atom": 3.32, "band_gap_eV": 0.0, "states_at_fermi_level_per_eV_per_atom": 0.63, "unenhanced_sommerfeld_coefficient_mJ_per_K2_per_mol_of_atoms": 1.48, "density_g_per_cm3": 6.29, "volume_Å3_per_atom": 19.27, "magnetic_order": "none", "dimensions_of_bonding": 3, "is_polar": false, "nearest_neighbours_Å": {"Mg–Ag": 2.9, "Sc–Ag": 2.9}, "neighbours": {"Sc1": "8 Ag (6 at 2.91 and 2 at 2.94 Å) and 6 Sc at 3.41 Å", "Sc2": "8 Ag (6 at 2.91 and 2 at 2.92 Å) and 6 Mg at 3.38 Å", "Sc3": "8 Ag (1 at 2.90, 3 at 2.91 and 4 at 2.96 Å), 3 Mg at 3.34 Å and 3 Sc at 3.41 Å", "Mg": "8 Ag at 2.90 to 2.96 Å and 6 Sc (3 at 3.34 and 3 at 3.38 Å)", "Ag1": "5 Sc (3 at 2.91, 1 at 2.92 and 1 at 2.94 Å), 3 Mg at 2.92 Å and 6 Ag (3 at 3.39 and 3 at 3.40 Å)", "Ag2": "4 Mg (1 at 2.90 and 3 at 2.93 Å), 4 Sc (1 at 2.90 and 3 at 2.91 Å) and 6 Ag (3 at 3.34 and 3 at 3.39 Å)", "Ag3": "7 Sc (3 at 2.91 and 4 at 2.96 Å), 1 Mg at 2.96 Å and 6 Ag (3 at 3.34 and 3 at 3.40 Å)"}, "lowest_mixture_of_other_formulas": [{"formula": "ScMgAg2", "space_group": "Fm-3m", "share_of_atoms": 0.667, "formation_energy_eV_per_atom": -0.263, "structure_is_from": "the Materials Project"}, {"formula": "ScAg", "space_group": "Pm-3m", "share_of_atoms": 0.333, "formation_energy_eV_per_atom": -0.266, "structure_is_from": "the Materials Project"}], "energy_above_that_mixture_meV_per_atom": 4}, "structure": {"cell": {"a": 4.774, "c": 11.717}, "sites": [["Sc", "1a", 0, 0, 0], ["Sc", "1b", 0, 0, 0.5], ["Sc", "2d", "1/3", "2/3", 0.1718], ["Mg", "2d", "1/3", "2/3", 0.6667], ["Ag", "2c", 0, 0, 0.2508], ["Ag", "2d", "1/3", "2/3", 0.4193], ["Ag", "2d", "1/3", "2/3", 0.9196]], "relaxed_in": "r²SCAN", "before_relaxation": {"source": "a guess, made by putting other elements into a known structure and scaling its cell", "space_group": "P-3m1", "cell": {"a": 4.81, "c": 11.784}, "sites": [["Sc", "1a", 0, 0, 0], ["Sc", "1b", 0, 0, 0.5], ["Sc", "2d", "1/3", "2/3", 0.1747], ["Mg", "2d", "1/3", "2/3", 0.6669], ["Ag", "2c", 0, 0, 0.2488], ["Ag", "2d", "1/3", "2/3", 0.4203], ["Ag", "2d", "1/3", "2/3", 0.9251]]}}, "notes_on_the_results": {"notes": ["Another structure of this formula, one from Alexandria in space group P4/mmm, lies 13 meV per atom above the crystal.", "No lower state came from starting with parallel or opposed spins."]}, "run_times": {"relaxation_and_ground_state": ["The learned potential PET-MAD, first guess at the structure, which DFT may not use (12 atoms): 15 s on 4 vCPUs (AMD EPYC).", "r²SCAN single point, 8 runs (12 atoms): from 12 s (144 k-points, light settings) to 22 s (144 k-points, spin-polarised, light settings) on 4 vCPUs (Intel Xeon), summing to 2.3 min.", "r²SCAN single point, 3 runs: from 13 s (12 atoms, 540 k-points) to 39 s (24 atoms, 72 k-points, spin-polarised, light settings) on 16 vCPUs (Intel Xeon), summing to 82 s.", "r²SCAN relaxation (12 atoms, 243 k-points, 4 steps): 7 s on 16 vCPUs (Intel Xeon).", "r²SCAN single point with band energies (12 atoms, 243 k-points, bands at 139 k-points): 29 s on 16 vCPUs (Intel Xeon).", "Together these used 42 vCPU-minutes."]}}